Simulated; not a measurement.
{"formula": "Fe2V3Sb(PO4)6", "space_group": "P1", "property": "refractive index and optical absorption", "method": {"name": "r²SCAN+U by independent particles, moved to HSE06's gap, without excitons, local fields, phonons or spin–orbit coupling", "program": "dft", "known_error": "We have no test on magnets, and in our tests on 54 other crystals with direct gaps over 1.2 eV, it missed the refractive index measured below the gap by 3% on average."}, "notes": ["In a magnet one shift for all transitions is crude, and those within an ion's own shell, which colour many such crystals, are missing. If p, d or f levels of Sb form a band edge, spin–orbit coupling mixes them, which can brighten a weak or forbidden transition, though not one that parity forbids, and can shrink the spread between polarisations.", "The onsets share the error of HSE06's gap. In our tests on 44 magnetic insulators of 3d metals, HSE06 missed the measured gap, mostly an edge of absorption, by 0.7 eV on average, and was usually too wide.", "Coordinates of k are in the reciprocal axes of the conventional cell.", "The remaining notes are on the crystal's structure and ground state.", "In our tests on oxides, the gap in r²SCAN with a U missed measured ones by 0.5 eV on average, and was about as often too wide as too narrow.", "r²SCAN+U can choose the wrong magnetic order, or give one to a crystal that really has none.", "With a U, an order of the d orbitals can distort a crystal far more than it really does."], "caution": "The crystal's structure or ground state is in some doubt; see the notes after the results.", "values": {"refractive_index_at_long_wavelengths": 1.72, "electronic_permittivity": 2.95, "refractive_index_at_589_nm": 1.74, "refractive_index_at_589_nm_by_polarisation": {"at 70° from c": 1.72, "at 18° from b": 1.74, "at 20° from a": 1.78}, "birefringence_at_long_wavelengths": 0.053, "birefringence_at_589_nm": 0.058, "abbe_number": 37, "onset_of_direct_absorption_at_1_per_μm_eV": 3.25, "onset_above_band_gap_eV": 0.21, "onset_of_direct_absorption_at_10_per_μm_eV": 5.38, "direct_absorption_at_589_nm_per_μm": 0, "efficiency_of_an_ideal_solar_cell_0.5_μm_thick_by_direct_absorption_percent": 1.6}, "structure": {"cell": {"a": 8.454, "b": 8.574, "c": 8.583, "alpha": 119.86, "beta": 119.5, "gamma": 90.09}, "sites": [["Fe", "1a", 0, 0, 0], ["Fe", "1a", 0.4958, 0.5071, 0.0103], ["V", "1a", 0.1444, 0.8586, 0.7174], ["V", "1a", 0.3573, 0.6413, 0.2842], ["V", "1a", 0.8583, 0.1419, 0.281], ["Sb", "1a", 0.6437, 0.3573, 0.7144], ["P", "1a", 0.047, 0.5431, 0.7881], ["P", "1a", 0.2481, 0.0388, 0.4968], ["P", "1a", 0.4549, 0.2468, 0.2043], ["P", "1a", 0.5461, 0.7521, 0.7893], ["P", "1a", 0.7555, 0.9563, 0.5003], ["P", "1a", 0.9592, 0.4594, 0.2095], ["O", "1a", 0.0599, 0.739, 0.8265], ["O", "1a", 0.0922, 0.0639, 0.3249], ["O", "1a", 0.1094, 0.4955, 0.1735], ["O", "1a", 0.1942, 0.0109, 0.6267], ["O", "1a", 0.2405, 0.555, 0.9643], ["O", "1a", 0.2568, 0.0919, 0.0368], ["O", "1a", 0.317, 0.8878, 0.3842], ["O", "1a", 0.3896, 0.811, 0.8192], ["O", "1a", 0.4153, 0.2413, 0.6797], ["O", "1a", 0.4469, 0.4138, 0.1811], ["O", "1a", 0.4944, 0.3113, 0.4289], ["O", "1a", 0.5051, 0.6824, 0.5707], ["O", "1a", 0.5609, 0.5842, 0.8242], ["O", "1a", 0.5895, 0.7656, 0.3239], ["O", "1a", 0.6103, 0.1782, 0.1812], ["O", "1a", 0.6906, 0.1168, 0.6251], ["O", "1a", 0.7457, 0.9066, 0.9669], ["O", "1a", 0.7544, 0.4394, 0.0223], ["O", "1a", 0.8175, 0.0027, 0.3881], ["O", "1a", 0.8876, 0.5099, 0.8225], ["O", "1a", 0.913, 0.9421, 0.6812], ["O", "1a", 0.9376, 0.2627, 0.1703], ["O", "1a", 0.9885, 0.617, 0.4178], ["O", "1a", 0.9965, 0.3867, 0.5687]], "relaxed_in": "r²SCAN+U (U = 2.5 eV on Fe and 1 eV on V)", "starting_structure": "a calculated one from the Materials Project"}, "ground_state": {"method": "r²SCAN+U", "program": "dft", "energy_above_hull_meV_per_atom": 31, "magnetic_order": "ferrimagnetic", "kind_of_order_is_decided_in_this_method": false}, "notes_on_the_results": {"notes": ["Every transition is moved up by 1.46 eV, which makes the least direct gap 3.05 eV, as in HSE06. That is also its band gap, to within 0.02 eV.", "The transition across r²SCAN+U's least direct gap, at the zone-boundary point k = (0.5, −0.5, 0), is forbidden or nearly so: its Kane energy 2|p|²/m is under 0.01 eV. No transition at that point up to 3.0 eV higher has a mean Kane energy of 1 eV.", "Some polarisation reaches 1 per μm at 3.23 eV, and each has done so by 3.67 eV. But they don't all reach it at once until 3.85 eV.", "Up to 10 eV, the mean ε₂, smoothed by 0.1 eV, has peaks of 0.92 at 5.7 eV, 1.7 at 8.4 eV and 2.0 at 9.8 eV.", "Sunlight (AM1.5G) offers 1.6 mA/cm² above the band gap of 3.04 eV, of which a film 500 nm thick on a mirror, with no reflection at its front, absorbs 0.6. With only the radiative loss of a perfect absorber with that gap, a film's efficiency would be 1.6%.", "The remaining notes are on the crystal's structure and ground state.", "The crystal's relaxation began in space group R3 with 36 atoms in the primitive cell, and didn't keep that symmetry.", "The magnetic order is undecided, since the lowest states are too close to rank with confidence."]}, "run_times": {"this_property": ["HSE06 single point with band energies (36 atoms, 3×3×3 k-mesh, bands at 7 k-points, spin-polarised): 3.0 min on 32 vCPUs (AMD EPYC).", "r²SCAN+U single point with independent-particle optics (36 atoms, 144 k-points, 36-point k-mesh for the optics, 255 bands, k·p interpolation between the k-points, spin-polarised): 4.6 min on 16 vCPUs (AMD EPYC).", "r²SCAN+U single point with independent-particle optics (36 atoms, 144 k-points, 1 k-point for the optics, 75 empty bands, spin-polarised): 13 min on 16 vCPUs (AMD EPYC).", "Together these used 6.3 vCPU-hours."]}}